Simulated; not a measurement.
{"formula": "BaAg2GeTe4", "space_group": "I222", "property": "Bader charges", "method": {"name": "r²SCAN+rVV10, with Bader's analysis of the density", "program": "our DFT code", "known_error": "In our tests on over 100 crystals, our DFT code's and VASP's mean charges of an element differed by 0.01 e in the median, and by about 0.3 e at most, in perchlorates, where our DFT code's match a calculation with all the electrons."}, "notes": ["A Bader charge is not an oxidation state: in a salt it's usually smaller, and in an alloy it also counts how the atoms share the space.", "Our own script averages the atoms' charges, and gives any maximum of the density on a bond between two like atoms of a non-metal or metalloid to those atoms.", "Electrons between the atoms, as in an electride, count as an atom's unless the density has a maximum there.", "The values leave out spin–orbit coupling.", "The remaining notes are on the crystal's structure and ground state.", "r²SCAN+rVV10 puts Cu's and Ag's filled d levels too high, so such a compound's gap is typically 0.6 to 1.1 eV too narrow, and can close."], "values": {"mean_charges_e": {"Ag": 0.14, "Ba": 1.43, "Ge": 0.46, "Te": -0.54}, "mean_basin_volumes_Å3": {"Ag": 23.9, "Ba": 28.6, "Ge": 19.2, "Te": 40.0}}, "structure": {"cell": {"a": 7.521, "b": 7.813, "c": 8.703}, "sites": [["Ag", "4i", 0, 0, 0.3278], ["Ba", "2b", 0.5, 0, 0], ["Ge", "2d", 0, 0.5, 0], ["Te", "8k", 0.1993, 0.3043, 0.1678]], "relaxed_in": "r²SCAN+rVV10", "starting_structure": "a calculated one, made by putting other elements into a structure from the Materials Project or the Crystallography Open Database and relaxing it with the learned potential PET-OMat"}, "ground_state": {"method": "r²SCAN+rVV10", "program": "our DFT code", "energy_above_hull_meV_per_atom": 16, "magnetic_order": "none"}, "run_times": {"this_property": ["Our DFT code, r²SCAN+rVV10 single point with Bader charges (8 atoms, 7×7×7 k-mesh): 17 s on 16 vCPUs (AMD EPYC)."]}}